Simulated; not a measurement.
{"formula": "KNaYCl5", "space_group": "C2/c", "property": "orbital make-up of the electronic states", "method": {"name": "r²SCAN+rVV10, with Löwdin's projections of the states", "program": "our DFT code", "known_error": "In our tests on 61 crystals, our DFT code and VASP agreed within 0.05 eV on a centre and 1 point on a share nine times in ten, but another choice of orbitals often changes a share by 10 to 60% of itself, and typically moves a centre by 0.1 eV, or by 0.3 for an early metal's d and 0.7 for a metal's p."}, "notes": ["Our DFT code projects the states on free atoms' orbitals, made orthogonal by Löwdin's method, and our own script averages over energy, so counts and shares are approximate.", "A shell's centre is the mean energy of the middle 80% of its filled states, over all its element's atoms, and its marks are the means around their 10% and 90% points. Its count includes its share of the bonds, so a formally empty shell has one too.", "Energies are from the valence-band top, and states are counted down to −17 eV. A shell may have gaps between its marks, so its centre is a mean and needn't be a level. Weight in a distant band can pull a mark far out, and the centre too.", "The shares of the highest filled and the lowest empty state are means over any states that are degenerate with them. Those within 0.3 eV can differ, since a flatter band nearby can outweigh that state.", "The rest of the states lies in shells that aren't named, such as most elements' outer s, or in no orbital, as between the atoms. Most metals' empty p shells aren't projected on, so their neighbours' counts and shares take in part of that weight.", "The d shell of Y is wide enough to take in part of the neighbours' states, so its weight in the filled states can be too high.", "The remaining notes are on the crystal's structure and ground state.", "The gap of a halide in r²SCAN+rVV10 is typically 25 to 35% too narrow, by our tests."], "values": {"filled_shells": {"K 3p": {"electrons_per_atom": 6.0, "centre_eV": -11.27, "lower_mark_eV": -11.3, "upper_mark_eV": -11.2}, "Y 4d": {"electrons_per_atom": 1.6, "centre_eV": null, "lower_mark_eV": null, "upper_mark_eV": -1.0}, "Cl 3p": {"electrons_per_atom": 5.6, "centre_eV": -1.08, "lower_mark_eV": -2.1, "upper_mark_eV": -0.3}}, "shares_within_0.3_eV_of_the_valence_band_top_percent": {"Cl 3p": 98, "Y 4d": 1, "the rest": 1}, "shares_within_0.3_eV_of_the_conduction_band_bottom_percent": {"Y 4d": 83, "Cl 3p": 8, "the rest": 9}, "shares_of_the_highest_filled_state_percent": {"Cl 3p": 99, "the rest": 1}, "shares_of_the_lowest_empty_state_percent": {"Y 4d": 83, "Cl 3p": 5, "the rest": 11}}, "structure": {"cell": {"a": 8.28, "b": 12.473, "c": 9.584, "beta": 106.32}, "sites": [["K", "4e", 0, 0.3614, 0.25], ["Na", "4e", 0, 0.6762, 0.25], ["Y", "4a", 0, 0, 0], ["Cl", "4e", 0, 0.0945, 0.25], ["Cl", "8f", 0.1274, 0.1823, 0.6121], ["Cl", "8f", 0.1882, 0.4368, 0.9705]], "relaxed_in": "r²SCAN+rVV10", "starting_structure": "a calculated one from the Alexandria database"}, "ground_state": {"method": "r²SCAN+rVV10", "program": "our DFT code", "energy_above_hull_meV_per_atom": 66, "magnetic_order": "none"}, "notes_on_the_results": {"notes": ["Part of Y 4d lies far down, among the s bands, which pull its lower mark down to −13.3 eV, and can pull its centre too, which comes out at −3.24 eV, so neither is given as a value.", "The highest energy at which K 3p holds most of the states is −11.17 eV, and the next band begins 8.25 eV above that."]}, "run_times": {"this_property": ["Our DFT code, r²SCAN+rVV10 single point with density of states (16 atoms, 48 k-points, 486-point k-mesh for the density of states): 61 s on 16 vCPUs (Intel Xeon)."]}}